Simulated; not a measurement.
{"formula": "SrLaPd", "space_group": "Cmcm", "property": "Bader charges", "method": {"name": "r²SCAN+rVV10, with Bader's analysis of the density", "program": "our DFT code", "known_error": "In our tests on over 100 crystals, our DFT code's and VASP's mean charges of an element differed by 0.01 e in the median, and by about 0.3 e at most, in perchlorates, where our DFT code's match a calculation with all the electrons."}, "notes": ["A Bader charge is not an oxidation state: in a salt it's usually smaller, and in an alloy it also counts how the atoms share the space.", "Our own script averages the atoms' charges, and gives any maximum of the density on a bond between two like atoms of a non-metal or metalloid to those atoms.", "Electrons between the atoms, as in an electride, count as an atom's unless the density has a maximum there."], "structure": {"cell": {"a": 4.049, "b": 23.441, "c": 4.36}, "sites": [["Sr", "4c", 0, 0.1843, 0.25], ["La", "4c", 0, 0.4357, 0.25], ["Pd", "4c", 0, 0.0435, 0.25]], "relaxed_in": "r²SCAN+rVV10", "starting_structure": "a calculated one from the Alexandria database"}, "values": {"mean_charges_e": {"Sr": 0.78, "La": 0.72, "Pd": -1.5}, "mean_basin_volumes_Å3": {"Sr": 35.5, "La": 37.9, "Pd": 30.1}}, "ground_state": {"method": "r²SCAN+rVV10", "program": "our DFT code", "energy_above_hull_meV_per_atom": 44, "magnetic_order": "none"}, "run_times": {"this_property": ["Our DFT code, r²SCAN+rVV10 single point with Bader charges (6 atoms, 480 k-points): 30 s on 4 vCPUs (AMD EPYC)."]}}